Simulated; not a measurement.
{"formula": "Ag3TeS3Cl", "space_group": "R3m", "property": "relaxed structure and formation energy", "method": {"name": "r²SCAN+rVV10", "program": "dft"}, "notes": ["The values with spin–orbit coupling rest on a further run, with no atom moved. All the others leave it out.", "The hull is built from a list of measured and predicted phases of these elements, in the same method. Most of those were relaxed by a learned potential and then loosely by DFT, which in a few left the potential's cell as it was.", "In our tests the cohesive energies of 22 transition metals missed by 0.4 eV per atom on average, and a compound carries its elements' errors in proportion.", "The formation energy is relative to fcc Ag, trigonal Te, orthorhombic S₈ and Cl₂ molecules.", "Our list of phases has no other structure of this formula, so none was compared.", "r²SCAN+rVV10 puts Cu's and Ag's filled d levels too high, so such a compound's gap is typically 0.6 to 1.1 eV too narrow, and can close."], "structure": {"cell": {"a": 7.756, "c": 11.302}, "sites": [["Ag", "9b", 0.1345, 0.8655, 0], ["Te", "3a", 0, 0, 0.6722], ["S", "9b", 0.1534, 0.8466, 0.7774], ["Cl", "3a", 0, 0, 0.3364]], "relaxed_in": "r²SCAN+rVV10", "before_relaxation": {"source": "a calculated one, made by putting other elements into a structure from the Materials Project or the Crystallography Open Database and relaxing it with the learned potential PET-OMat", "space_group": "R3m", "cell": {"a": 7.923, "c": 11.374}, "sites": [["Ag", "9b", 0.139, 0.861, 0], ["Te", "3a", 0, 0, 0.6722], ["S", "9b", 0.1546, 0.8454, 0.7733], ["Cl", "3a", 0, 0, 0.3448]]}}, "values": {"formation_energy_eV_per_atom": -0.229, "energy_above_hull_meV_per_atom": 2, "cohesive_energy_eV_per_atom": 3.05, "band_gap_eV": 1.55, "gap_is_direct": false, "least_direct_gap_eV": 1.78, "density_g_per_cm3": 4.93, "volume_Å3_per_atom": 24.53, "magnetic_order": "none", "formation_energy_with_spin_orbit_eV_per_atom": -0.224, "band_gap_with_spin_orbit_eV": 1.46, "least_direct_gap_with_spin_orbit_eV": 1.66, "dimensions_of_bonding": 3, "is_polar": true, "nearest_neighbours_Å": {"Te–S": 2.38, "Ag–S": 2.51, "Ag–Cl": 2.67}, "neighbours": {"Ag": "3 S (2 at 2.51 and 1 at 2.53 Å), 1 Cl at 2.67 Å and 2 Ag at 3.13 Å [AgS₃Cl, with angles of 85, 103, 113 and 121°]", "Te": "3 S at 2.38 Å [TeS₃ trigonal pyramid]", "S": "1 Te at 2.38 Å and 3 Ag (2 at 2.51 and 1 at 2.53 Å)", "Cl": "3 Ag at 2.67 Å"}, "lowest_mixture_of_other_formulas": [{"formula": "Ag2TeS3", "space_group": "Cc", "share_of_atoms": 0.75, "formation_energy_eV_per_atom": -0.085, "structure_is_from": "the Materials Project"}, {"formula": "AgCl", "space_group": "Fm-3m", "share_of_atoms": 0.25, "formation_energy_eV_per_atom": -0.673, "structure_is_from": "the Materials Project"}], "energy_above_that_mixture_meV_per_atom": 2}, "notes_on_the_results": {"notes": ["DFT reaches this structure both by itself and after a learned potential has taken the relaxation's first steps. No distortion of lower symmetry was looked for, except any that an order of spins or orbitals brings, so the crystal may be unstable against one.", "Through its 3 S and 1 Cl, Ag shares corners with 8 Ag (Ag–S/Cl–Ag 77 to 124°) and 3 Te. Through its 3 S, Te shares corners with 9 Ag.", "The relaxed crystal is itself among the listed phases, one built by analogy with a form of Cu₃TeS₃Cl.", "No moments survive from a start with parallel spins.", "The band gap is indirect, from the zone-boundary point k = (0, 0, 1.5) to Γ. The least direct gap lies at Γ. Here k is in the reciprocal axes of the conventional cell."], "on_the_method": {"known_error": "On compounds with a large volume per atom in our tests, it missed measured formation enthalpies by 0.06 eV per atom and volumes by 1.7% on average. Its competing phases and elements may have used any of our builds. Put on one zero, their energies agreed within 0.13 meV per atom in nine of ten, but about one magnetic run in fifty ended in another state."}}, "run_times": {"relaxation_and_ground_state": ["The learned potential PET-MAD, first guess at the structure, which DFT may not use (8 atoms): 10 s on 4 vCPUs (AMD EPYC).", "r²SCAN+rVV10 single point, 4 runs (8 atoms): from 8 s (32 k-points) to 14 s (200 k-points) on 4 vCPUs (Intel Xeon), summing to 50 s.", "r²SCAN+rVV10 relaxation, 2 runs (8 atoms, 6 steps): 19 s (32 k-points) and 21 s (50 k-points) on 4 vCPUs (Intel Xeon).", "r²SCAN+rVV10 single point with band energies, 2 runs (8 atoms, 50 k-points): 12 s (bands at 13 k-points) and 24 s (bands at 60 k-points) on 4 vCPUs (Intel Xeon).", "r²SCAN+rVV10+SOC single point with band energies (8 atoms, 32 k-points, bands at 9 k-points): 24 s on 4 vCPUs (Intel Xeon).", "Together these used 11 vCPU-minutes."]}}